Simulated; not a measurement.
{"formula": "SrMoO4", "space_group": "I4_1/a", "property": "the optical frequencies, with the atoms that move in each", "method": {"name": "lattice dynamics at Γ, starting from the crystal as relaxed in r²SCAN+D3", "program": "our DFT code", "run_in": "r²SCAN+D3", "as_run": ["Our DFT code calculated the vibrations at Γ by perturbation theory in r²SCAN+D3, for the relaxed crystal."], "in_general": "The harmonic frequencies at the zone centre of the primitive cell are calculated in the ground state's own method and magnetic order, for a metal or an insulator. They leave out the longitudinal shift, anharmonicity and the rest of the zone, so they can't show that a crystal is stable. Against 15 or more crystals' measurements, r²SCAN's and HSE06's highest frequency was typically 2 or 3% off, more if soft. Our DFT code gives the force constants, or VASP the forces on displaced atoms, from which our own scripts take them. The scripts impose the crystal's symmetry and the acoustic sum rule, and find the modes."}, "notes": ["Our DFT code calculated the vibrations at Γ by perturbation theory in r²SCAN+D3, for the relaxed crystal."], "structure": {"origin_choice": 2, "cell": {"a": 5.39, "c": 11.921}, "sites": [["Sr", "4a", 0, 0.25, 0.125], ["Mo", "4b", 0, 0.25, 0.625], ["O", "16f", 0.1394, 0.0135, 0.7069]], "relaxed_in": "r²SCAN+D3", "starting_structure": "a measured one from the Crystallography Open Database"}, "values": {"lowest_optical_vibration_at_Γ_in_cm⁻¹": 96, "highest_vibration_at_Γ_without_the_longitudinal_shift_in_cm⁻¹": 906}, "notes_on_the_results": {"notes": ["Optical vibrations at Γ in cm⁻¹, each with the element that has the largest share of its kinetic energy: 96 (63% Mo), 117 (×2, 58% Sr), 131 (×2, 78% O), 146 (×2, 38% Mo), 159 (63% Sr), 170 (85% Sr), 171 (×2, 44% Sr), 193 (100% O), 238 (100% O), 244 (×2, 87% O), 264 (87% O), 321 (×2, 85% O), 329 (100% O), 334 (99% O), 373 (94% O), 386 (×2, 92% O), 406 (100% O), 407 (97% O), 797 (82% O), 805 (×2, 79% O), 814 (×2, 78% O), 852 (78% O), 905 (100% O), 906 (100% O). In a polar crystal these are the transverse frequencies.", "Each element's frequency in cm⁻¹, if one of its atoms moved in every primitive cell, all in step, with the other atoms held, as a root mean square over sites and directions: Sr 140, Mo 402 and O 510. The root mean square of all the frequencies at Γ, with the three acoustic ones as zero, is 451 cm⁻¹."]}, "run_times": {"this_calculation": ["Our DFT code, r²SCAN+D3 DFPT Γ-point phonons with their ground state (12 atoms, 75 k-points): 72 s on 16 vCPUs (Intel Xeon)."]}}